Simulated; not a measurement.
{"molecule": "PHF2", "what": "The cross section and rate for the ionisation of difluorophosphine by electrons, with its polarisability, in the gas", "formula": "HF2P", "about": "Each species is calculated as one molecule in vacuum, in its lowest form found. Molecules are chosen to fill series, and some have never been made.", "series": ["The ions of MHF2, in the gas", "The ions of PF2X, in the gas", "The ions of PHX2, in the gas", "The ions of PH₃₋ₙFₙ, in the gas", "The ions of PHFₙ, in the gas"], "method": {"structure": "The lowest form found of the neutral, a singlet, from starts that the learned potential OrbMol-v2 proposed. It was relaxed in ωB97X-D3(BJ), in PySCF.", "cross_section": "The binary-encounter-Bethe (BEB) model of Kim and Rudd (Phys. Rev. A 50, 3954), a formula with no fitted constant, on the binding and kinetic energies of Hartree–Fock orbitals from PySCF 2.15.1. Those are in def2-TZVP. The level with the largest share (95%) of the orbital that ωB97X-D3(BJ)'s ion lacks is moved to ωB97M-V's vertical ionisation energy, as is any that lies above that, and the others keep Hartree–Fock's energies, which are often too deep. The rates depend strongly on those levels, so they're rougher than the peak. It's the total over all the ions that a collision gives, but leaves out excitation followed by autoionisation. Orbitals of like energies are listed together. Atoms beyond Ne have that basis uncontracted, and SBKJC core potentials, after Huo and Kim (Chem. Phys. Lett. 319, 576). Ionisation from those cores is left out.", "on_G₀W₀'s_levels": "The same sum, on ωB97X-D3(BJ)'s orbitals in that basis, with their binding energies from PySCF's G₀W₀ (density-fitted, by analytic continuation), and with no level moved. Each estimates a band of the photoelectron spectrum, without spin–orbit coupling, though beyond about 20 eV a real band often breaks up into satellites. Levels that DFT puts deeper than 40 eV only keep DFT's energies, and are marked so. A level's make-up is Löwdin's, in the free atoms' orbitals.", "dipole_and_polarisability": "ωB97M-V without its VV10 term, in PySCF, with all electrons in x2c-TZVPPall and diffuse functions. The polarisability is the electronic part alone, from the dipole in small static fields."}, "checks_against_measurements": ["On 13 measured peak cross sections of main-group molecules (etchants, CO2 and halides of Si, Ga, Ge and Sn), BEB on Hartree–Fock's levels is off by a mean of 1.54 Å² (20.6%), and it misses the limits that were set beforehand (20% in values, 50% in their differences, and 85% of those with the right sign). Its mean signed error is -9.8%, and its largest is 3.71 Å². Its differences between related molecules are 38% off, and 10 of the 11 that are clearly not zero have the right sign. On those 13, BEB on G₀W₀'s levels is off by 22.7%, and misses the limits too. On 7 more (alcohols, oxides of nitrogen and C2H2), which are too few to judge, the two are off by 12.5% and 20.6%, or 16.1% and 19.5% with a rough value for SiMe4.", "The rates, and the cross sections away from the peak, aren't checked.", "On 240 measured photoelectron bands up to 20 eV, of 50 small closed-shell molecules with no metal (matched in order), G₀W₀ is off by a mean of 0.24 eV (1.6%) and at most 1.0 eV, which passes the limit of 3% that was set beforehand. On 58 measured first bands of closed shells, many with heavy atoms, G₀W₀ is off by a mean of 0.15 eV (1.3%) and at most 0.5 eV, which passes the limit of 3% that was set beforehand. Radicals' aren't checked.", "On 16 measured polarisabilities (of hydrides, halides, three metallocenes and OsO4), ωB97M-V is off by a mean of 0.31 Å³ (3.6%), which passes the limit of 6% that was set beforehand, as do its trends. Its mean signed error is -2.2%, and its largest is 0.93 Å³. Its differences between related molecules are 11% off, and 23 of the 23 that are clearly not zero have the right sign."], "vertical_ionisation_energy_eV": {"ωB97M-V": 10.91, "PBE0-D3(BJ)": 10.8, "r²SCAN-D4": 10.63, "B2GP-PLYP-D3(BJ)": 10.87, "CCSD(T)": 11.01}, "Hartree–Fock_orbitals_[binding_eV,kinetic_eV,electrons]": [[11.2, 29.5, 2, "moved to the ionisation energy"], [16.5, 51.7, 2], [17.9, 88.2, 2], [18.6, 85.0, 2], [19.7, 74.3, 2], [20.1, 65.1, 2], [20.5, 77.3, 2], [24.3, 51.5, 2], [44.3, 100.8, 4], [716.2, 1013.4, 4]], "BEB_cross_section_Å²": {"12 eV": 0.122, "15 eV": 0.46, "20 eV": 1.07, "30 eV": 2.62, "50 eV": 4.2, "70 eV": 4.79, "100 eV": 4.96, "200 eV": 4.33, "500 eV": 2.76, "1000 eV": 1.73}, "its_peak": {"eV": 97, "Å²": 4.96}, "BEB_rate_coefficient_for_Maxwellian_electrons_m³_per_s": {"kT = 2 eV": {"value": 6.9e-17, "with_the_methods'_highest_and_lowest_ionisation_energies": [6.5e-17, 8.2e-17]}, "kT = 3 eV": {"value": 6e-16, "with_the_methods'_highest_and_lowest_ionisation_energies": [5.8e-16, 6.8e-16]}, "kT = 5 eV": {"value": 4.3e-15, "with_the_methods'_highest_and_lowest_ionisation_energies": [4.2e-15, 4.7e-15]}, "kT = 10 eV": {"value": 2.6e-14, "with_the_methods'_highest_and_lowest_ionisation_energies": [2.6e-14, 2.7e-14]}}, "on_G₀W₀'s_levels": {"G₀W₀_levels_[binding_eV,kinetic_eV,electrons,make-up]": [[11.0, 35.8, 2, "46% P 3p, 20% F 2p"], [15.3, 62.8, 2, "61% F 2p, 20% H 1s"], [15.8, 89.4, 2, "98% F 2p"], [16.4, 85.5, 2, "99% F 2p"], [17.5, 70.2, 2, "84% F 2p"], [18.2, 57.7, 2, "65% F 2p, 21% P 3p"], [18.6, 78.7, 2, "86% F 2p"], [22.1, 49.2, 2, "43% F 2p, 34% P 3s"], [37.9, 105.4, 2, "89% F 2s"], [38.7, 95.4, 2, "80% F 2s"], [674.4, 1012.9, 4, "100% F 1s", "DFT's"]], "BEB_cross_section_Å²": {"12 eV": 0.0987, "15 eV": 0.398, "20 eV": 1.24, "30 eV": 3.01, "50 eV": 4.75, "70 eV": 5.38, "100 eV": 5.56, "200 eV": 4.84, "500 eV": 3.07, "1000 eV": 1.92}, "its_peak": {"eV": 96, "Å²": 5.57}, "BEB_rate_coefficient_for_Maxwellian_electrons_m³_per_s": {"kT = 2 eV": 6.3e-17, "kT = 3 eV": 6e-16, "kT = 5 eV": 4.7e-15, "kT = 10 eV": 2.9e-14}, "agreement": "Its first level, at 10.99 eV, is 1% above ωB97M-V's vertical ionisation energy. Its peak is 12% above that on Hartree–Fock's levels, and its rate at kT = 3 eV is within 1% of theirs."}, "in_ωB97M-V": {"dipole_moment_D": 1.34, "mean_polarisability_Å³": 4.05}, "atoms_in_ωB97X-D3(BJ)_Å": "P 0.000 0.000 0.000; H -0.034 1.235 -0.716; F -0.801 0.535 1.266; F 1.486 0.178 0.540", "run_times": ["ωB97X-D3(BJ) relaxations of a neutral species, with its vibrations, and its single points in four functionals and with spin–orbit coupling, and its ions at that structure, its Hartree–Fock orbitals and its dipole in small fields, in PySCF (4 atoms): 60 s on 4 vCPUs (AMD EPYC).", "ωB97X-D3(BJ) single points of a neutral and its cation, with the neutral's Hartree–Fock orbitals and G0W0 levels, in PySCF (4 atoms): 20 s on 4 vCPUs (Intel Xeon)."]}